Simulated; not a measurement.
{"formula": "BaGa2Si2O8", "space_group": "C2/c", "property": "relaxed structure and ground state", "method": {"name": "revPBE+D3", "program": "dft", "in_general": "The crystal is relaxed with density functional theory in a plane-wave PAW code, using revPBE+D3, with spin. That is revPBE, a GGA functional, with the D3(BJ) correction for dispersion forces. DFT starts from a learned potential's guess (PET-MAD or PET-OMat) where that lies near the starting structure, and from the starting structure too where the guess goes far. A few collinear magnetic orders are tried wherever a moment survives, and the relaxation keeps the starting symmetry unless such an order lowers it. All this is at 0 K, for perfectly ordered crystals, without zero-point energy, spin–orbit coupling or a Hubbard U."}, "values": {"volume_Å3_per_atom": 14.98, "density_g_per_cm3": 3.93, "formation_energy_eV_per_atom": -2.487, "band_gap_eV": 4.22, "least_direct_gap_eV": 4.24, "magnetic_order": "none"}, "structure": {"cell": {"a": 13.568, "b": 13.327, "c": 8.768, "beta": 100.72}, "sites": [["Ba", "8f", 0.1845, 0.25, 0.2124], ["Ga", "8f", 0.0761, 0.1232, 0.5325], ["Ga", "8f", 0.1298, 0.4349, 0.8826], ["Si", "8f", 0.0766, 0.362, 0.5179], ["Si", "8f", 0.1449, 0.0702, 0.9032], ["O", "8f", 0.0448, 0.3674, 0.9903], ["O", "8f", 0.0612, 0.1165, 0.9979], ["O", "8f", 0.1057, 0.2493, 0.4631], ["O", "8f", 0.1146, 0.4295, 0.3828], ["O", "8f", 0.1355, 0.0515, 0.3931], ["O", "8f", 0.1407, 0.3835, 0.6917], ["O", "8f", 0.1445, 0.1206, 0.7332], ["O", "8f", 0.2504, 0.1159, 0.0046]], "relaxed_in": "revPBE+D3", "starting_structure": "a measured one from the Crystallography Open Database", "before_relaxation": {"space_group": "C2/c", "cell": {"a": 13.468, "b": 13.212, "c": 8.726, "beta": 100.88}, "sites": [["Ba", "8f", 0.1848, 0.2497, 0.2153], ["Ga", "8f", 0.0763, 0.1245, 0.5335], ["Ga", "8f", 0.1311, 0.4343, 0.8858], ["Si", "8f", 0.0763, 0.3628, 0.5206], ["Si", "8f", 0.144, 0.0694, 0.9024], ["O", "8f", 0.0448, 0.3687, 0.9911], ["O", "8f", 0.0597, 0.1175, 0.9943], ["O", "8f", 0.1061, 0.2502, 0.4688], ["O", "8f", 0.1159, 0.4308, 0.3897], ["O", "8f", 0.1349, 0.0521, 0.398], ["O", "8f", 0.1383, 0.3838, 0.6954], ["O", "8f", 0.1434, 0.1179, 0.7317], ["O", "8f", 0.2499, 0.1159, 0.0041]]}}, "measured": ["Measured at an unlisted temperature: a = 13.468 Å, b = 13.212 Å, c = 8.726 Å and β = 100.88° (Kroll et al., Acta Crystallographica B 34, 359, 1978; COD 2106371). The relaxed volume is 2.2% larger. In the measured cell, the relaxed fractional coordinates put every atom within 0.07 Å of its measured place."], "notes_on_the_results": {"notes": ["Relaxed BaGa₂Si₂O₈: space group C2/c, 52 atoms in the primitive cell, 14.98 Å³ per atom, 3.93 g/cm³", "Neighbours: Ba has 9 O at 2.62 to 3.22 Å [1 more O at 3.63 Å]. Ga1 and Ga2 have 4 O at 1.82 to 1.87 Å [GaO₄, with angles of 96 to 117°]. Si1 and Si2 have 4 O at 1.63 to 1.65 Å [SiO₄ tetrahedron, angles 99 to 117°]. O1, O2, O3 and O7 have 1 Si at 1.63 to 1.65 Å, 1 Ga at 1.83 to 1.86 Å (Si–O–Ga 131 to 143°) and 1 Ba at 2.62 to 2.91 Å. O4, O5 and O6 have 1 Si at 1.63 to 1.65 Å, 1 Ga at 1.82 to 1.85 Å (Si–O–Ga 121 to 143°) and 1 Ba at 2.96 to 3.22 Å. O8 has 1 Si at 1.65 Å, 1 Ga at 1.87 Å (Si–O–Ga 137°) and 2 Ba at 2.81 and 2.87 Å. The shortest Ga–Si distance is 3.03 Å, Ba–Si 3.58 Å, Ba–Ga 3.73 Å and Ga–Ga 3.84 Å.", "Formation energy: −2.487 eV per atom, from bcc Ba (space group Im-3m), α-Ga (space group Cmce), Si (space group Fd-3m) and O₂ molecules.", "Magnetism: no moments survive from a start with parallel spins.", "Band gap (revPBE+D3): 4.22 eV, indirect, from the zone-boundary point k = (1, 0, 0) to Γ. The least direct gap is 4.24 eV, at Γ. Here k is in the reciprocal axes of the conventional cell."]}, "run_times": {"this_calculation": ["The learned potential PET-MAD, first guess at the structure, which DFT may not use (52 atoms): 23 s on 4 vCPUs (AMD EPYC).", "revPBE+D3 single point, 2 runs (52 atoms): 18 s (54 k-points) and 24 s (18 k-points, spin-polarised) on 16 vCPUs (AMD EPYC).", "revPBE+D3 relaxation (52 atoms, 18 k-points, 6 steps): 30 s on 16 vCPUs (AMD EPYC).", "revPBE+D3 single point with band energies, 2 runs (52 atoms, 18 k-points): 22 s (bands at 19 k-points) and 32 s (bands at 59 k-points) on 16 vCPUs (AMD EPYC).", "s-dftd3, D3 dispersion energies at several volumes (52 atoms): 1 s on 4 vCPUs (AMD EPYC).", "Together these used 35 vCPU-minutes."]}}